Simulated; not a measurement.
{"formula": "YMnGe", "space_group": "Pnma", "property": "magnetic ground state among collinear orders", "method": {"name": "r²SCAN", "program": "dft", "known_error": "On metals of V to Ni other than oxides and halides in our tests, it told rightly whether a magnet has a net moment or is an antiferromagnet in 82 of 96, made strong magnets' net moments 14% too large on average, and gave moments to 13 of 22 that have no magnetic order. Its competing phases and elements may have used one too. Put on one zero, their energies agreed within 0.13 meV per atom in nine of ten, but about one magnetic run in fifty ended in another state."}, "notes": ["The moments are spins alone, and a site's is that within a sphere whose radius is about 0.4 of its atom's shortest bond.", "A real form can lie above another if it is made at high pressure or temperature. DFT can also misrank two forms, as r²SCAN puts rutile above anatase, and hcp Co above bcc.", "r²SCAN can give a metal moments that are too large, or that the real one lacks, and can choose the wrong order.", "r²SCAN's large moments on Mn made several metals' volumes over 5% too large in our tests."], "caution": "Some of these results are doubtful; see the notes after them.", "structure": {"cell": {"a": 7.102, "b": 4.136, "c": 8.177}, "sites": [["Y", "4c", 0.0235, 0.25, 0.1753], ["Mn", "4c", 0.1389, 0.25, 0.5582], ["Ge", "4c", 0.2742, 0.25, 0.8797]], "relaxed_in": "r²SCAN", "starting_structure": "a measured one from the Crystallography Open Database"}, "values": {"magnetic_order": "antiferromagnetic", "kind_of_order_is_decided_in_this_method": true, "net_moment_μB_per_formula_unit": 0.0, "site_moments_μB": {"Y": [0.15, -0.15], "Mn": [3.83, -3.83]}, "list_of_orders": [{"order": "the ground state's order (spins opposed in all of the Mn–Mn pairs at 2.94 Å and half at 4.82 Å)", "energy_meV_per_magnetic_atom": -55}, {"order": "spins opposed in all of the Mn–Mn pairs at 2.94 Å and none at 4.82 Å", "energy_meV_per_magnetic_atom": -42}, {"order": "spins opposed in half of the Mn–Mn pairs at 2.94 Å and half at 4.82 Å", "energy_meV_per_magnetic_atom": -33}, {"order": "spins opposed in none of the Mn–Mn pairs at 2.94 Å and half at 4.82 Å", "energy_meV_per_magnetic_atom": -31}, {"order": "parallel spins", "energy_meV_per_magnetic_atom": 0}]}, "ground_state": {"method": "r²SCAN", "program": "dft", "energy_above_hull_meV_per_atom": 12}, "notes_on_the_results": {"notes": ["By their coarse meshes of k-points, the list's energies can be several meV off.", "The crystal lies 12 meV per atom above another structure of this formula, one built by analogy with a form of YMnSi, in space group P4/nmm.", "Spins are opposed in all of the Mn–Mn pairs at 3.01 Å and in none at 4.14 Å.", "This is the lowest state found from 12 collinear starts. The list's distances and energies, per Mn, are from rougher runs with fewer k-points, on the structure relaxed from parallel spins. With the two compared states relaxed and with the full k-points, this state lies 75 meV per Mn below parallel spins. The list leaves out further states, from −28 up.", "By our own fit to the orders' energies, the couplings compete. So a non-collinear order, which this search leaves out, may be lower.", "In its magnetic order, a distortion strains the crystal by up to 0.3% and shifts atoms by up to 0.01 Å, which is averaged out in the structure that is given."]}}